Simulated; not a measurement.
{"formula": "K2BaTa2O7", "space_group": "I4/mmm", "property": "band gap under pressure", "method": {"name": "r²SCAN, from cells of slightly less and more volume with the shape and atoms relaxed, at 0 K", "program": "dft", "known_error": "In our tests of r²SCAN on nine mostly stiff crystals without moments, the gap's dE/d ln V was on average 1.0 eV from the measured one and its dE/dP 7 meV per GPa, though a soft crystal's error per GPa can be many times that."}, "notes": ["The slopes leave out spin–orbit coupling, which can change them.", "The remaining notes are on the crystal's structure and ground state.", "The gap in r²SCAN is typically 20 to 30% too narrow, by our tests."], "caution": "Some of these results are doubtful; see the notes after them.", "structure": {"cell": {"a": 4.011, "c": 21.963}, "sites": [["K", "4e", 0, 0, 0.1932], ["Ba", "2a", 0, 0, 0], ["Ta", "4e", 0, 0, 0.401], ["O", "2b", 0, 0, 0.5], ["O", "4e", 0, 0, 0.3171], ["O", "8g", 0, 0.5, 0.0916]], "relaxed_in": "r²SCAN", "starting_structure": "a calculated one, made by putting other elements into a structure from the Materials Project or the Crystallography Open Database and relaxing it with the learned potential PET-OMat"}, "values": {"gap_slope_with_pressure_meV_per_GPa": 8.7, "gap_slope_with_log_volume_eV": -0.9, "least_direct_gap_slope_with_log_volume_eV": -0.72, "hydrostatic_bulk_modulus_GPa": 103}, "ground_state": {"method": "r²SCAN", "program": "dft", "energy_above_hull_meV_per_atom": 0, "band_gap_eV": 2.58, "band_gap_with_spin_orbit_eV": 2.57, "magnetic_order": "none"}, "notes_on_the_results": {"notes": ["With 2% less and more volume (steps of 0.02 in ln V), and the shape and atoms relaxed, the pressure changes by +2.25 and −1.87 GPa, which is a bulk modulus of 103 GPa. Each 1% of volume changes a by 0.21% and c by 0.58%.", "The r²SCAN gap changes by +19 meV when squeezed and by −17 meV when stretched, so dE/d ln V is −0.90 eV and dE/dP is 8.7 meV per GPa.", "The least direct gap changes by +16 meV when squeezed and by −13 meV when stretched, so its dE/d ln V is −0.72 eV and its dE/dP is 7.0 meV per GPa.", "A slope of under 1 eV in the volume is within the method's error, so even its sign is unsure."]}, "run_times": {"this_property": ["r²SCAN relaxation in a fixed cell, 7 runs (12 atoms, 243 k-points): from 5 s (2 steps) to 11 s (6 steps) on 16 vCPUs, summing to 56 s.", "r²SCAN single point with band energies, 3 runs (12 atoms, bands at 27 k-points): from 13 s to 14 s (both of those: 64 k-points) on 4 vCPUs (Intel Xeon), summing to 40 s.", "Together these used 18 vCPU-minutes."]}}